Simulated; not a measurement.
{"formula": "LaFe2Al3", "space_group": "P6/mmm", "property": "optical response and colour of a metal", "method": {"name": "r²SCAN", "program": "dft", "known_error": "In our tests on 21 metals, its reflectance near 633 nm missed the measured one by 4 percentage points in the median, but by 19 to 28 in copper, TiN and AuAl₂, and in an earlier test by 38 in VN."}, "notes": ["The spectrum is that of independent particles, without local fields or spin–orbit coupling. The free electrons' damping isn't calculated, but taken as 0.1 eV. The transitions between bands are smeared by 0.1 eV, and their lifetimes, which would smooth peaks and dips, are left out.", "A reflectance is a flat surface's at normal incidence, and the colour is that of its mirror reflection in daylight. They and ε are means over polarisations. The film is free-standing and has that mean ε, and the sunlight is AM1.5G. The sphere is far smaller than the wavelength, and a value for a range is a mean over photon energy.", "These are the figures of the magnetic order that is given, and can change much with that order. The plasma energy and colour can be far off if the moments are false. r²SCAN misplaces the f levels of La, so the transitions from or to them are unreliable.", "The lowest plasmon is taken as the first energy at which ε₁ rises through zero with an ε₂ under 2, or under 5 if that zero is sharp. The strongest peak of energy loss can lie far higher. Over 8 eV ε₁ often grazes zero, so the plasmon can be many eV wide, and another zero could have counted. Its energy hasn't been tested against measurement.", "The remaining notes are on the crystal's structure and ground state.", "r²SCAN puts the magnetic metals Cr, Fe and Co too low in energy beside many of their compounds, so one that has been made can seem unstable, most of all where that element is among its competing phases.", "r²SCAN can give a metal moments that are too large, or that the real one lacks, and can choose the wrong order."], "caution": "The crystal's structure or ground state is in some doubt; see the notes after the results.", "structure": {"cell": {"a": 5.518, "c": 4.071}, "sites": [["La", "1a", 0, 0, 0], ["Fe", "2c", "1/3", "2/3", 0], ["Al", "3g", 0.5, 0, 0.5]], "relaxed_in": "r²SCAN", "starting_structure": "a calculated one from the Alexandria database"}, "values": {"unscreened_plasma_energy_of_free_electrons_eV": 3.92, "least_unscreened_plasma_energy_over_polarisations_eV": 3.79, "polarisation_of_plasmon_and_onset": "none, as they are those of the mean ε", "lowest_plasmon_eV": 14.33, "interband_onset_eV": null, "reflectance_percent": {"450 nm": 48, "550 nm": 53, "633 nm": 54, "650 nm": 55}, "permittivity_at_633_nm": {"ε1": 0.86, "ε2": 21}, "interband_ε2": {"0.5 eV": 23, "0.75 eV": 26, "1 eV": 27, "1.25 eV": 25, "1.5 eV": 18, "2 eV": 20, "3 eV": 12, "5 eV": 9.1}, "colour_CIELAB": {"L*": 78, "a*": -2, "b*": 4, "C*": 5}, "sunlight_absorbed_by_an_opaque_piece_percent": 46, "daylight_through_a_10_nm_film_percent": 23, "width_of_hyperbolic_range_eV": 0.0, "absorption_of_a_small_sphere_in_water_um2_per_um3": {"400 to 700 nm": 16, "700 to 1350 nm": 5.8}, "mean_interband_ε2_from_800_to_2500_nm": 25}, "ground_state": {"method": "r²SCAN", "program": "dft", "energy_above_hull_meV_per_atom": 119, "magnetic_order": "ferromagnetic", "kind_of_order_is_decided_in_this_method": false}, "notes_on_the_results": {"notes": ["The free electrons' plasma energy is 3.92 eV (4.0 across c and 3.8 along c). The mean ε₁ first rises through zero at 0.84 eV, but with an ε₂ of 28 that is too damped to count as a plasmon. The lowest zero that is sharp, or has little loss, is the plasmon at 14.33 eV.", "Up to 8 eV, the mean ε₂ of the transitions between bands has a local peak of 12 at 4.4 eV. It is already over 1 at 0.3 eV, the lowest energy that is looked at, so no onset is given. A clear window, in which it stays under 1 just above the plasmon, is looked for only where the plasmon lies under 5 eV.", "Between 0.5 and 5 eV, a small sphere of it in water absorbs with its most prominent peak at 3.72 eV, where its cross-section for each volume is 39 μm² per μm³ and ε is −3.6 + 9.7i for the polarisation that absorbs most. By 5 eV that cross-section has risen further, to 58. The sphere's plasmon needs ε₁ near −3.5 and a small ε₂.", "From 3.65 eV to 4.49 eV, ε₁ is negative for one polarisation and positive for another, and that is the widest of several such stretches. But to count as hyperbolic it has to be larger in size than ε₂ in both, and no such range is 0.05 eV wide. Within that stretch it comes nearest at 3.82 eV, where ε is 2.1 + 8.1i across c and −2.4 + 9.1i along c.", "The remaining notes are on the crystal's structure and ground state.", "Another structure of this formula, one built by analogy with a form of LaNi₂Al₃, in space group Cmcm, lies 68 meV per atom below the crystal.", "The magnetic order is undecided, since the states that were compared may fill their orbitals differently."]}, "run_times": {"this_property": ["r²SCAN single point with independent-particle optics (6 atoms, 972 k-points, 85 bands, k·p interpolation between the k-points, spin-polarised): 1.9 min on 4 vCPUs (Intel Xeon)."]}}